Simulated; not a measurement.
{"material": "amorphous La₇₆Zr₂₄ oxide", "family": "amorphous high-κ oxides", "design": {"base": "La", "second": "Zr", "second_percent": 24, "third": null, "third_percent": 0, "fourth": null, "fourth_percent": 0, "nitrogen": 0}, "nominal_atomic_percent": {"La": 29.01, "O": 61.83, "Zr": 9.16}, "method": "One cell of this glass, which learned potentials quenched from the melt and DFT then relaxed. One cell's values scatter about the glass's. Springs kept the hot anions from pairing. So fast a quench leaves more disorder than a real glass has, and the composition may really crystallise or unmix. VASP then calculated the cells in r²SCAN+rVV10 at one k-point, without spin. A cell counts as relaxed if no force is over 0.15 eV/Å. A learned potential proposes how the ions follow a strain or a field, and directions in which it slides are pinned. That can leave one cell's modulus a fifth too high. The moduli are Voigt's averages, an upper bound. Neighbours are counted within 1.32 times the cation's usual distance to its three nearest anions, and their means are over the cations. The mean bond length averages each kind of bond's median. The formation energy is from the elements' crystals and molecules, whose runs had their own cutoff and k-meshes, with no correction. The electrons' responses are plain r²SCAN's. The spectrum is of independent electrons on a finer mesh, with the empty bands raised by HSE06's shift. Tauc's line is fitted where α is 30,000 to 200,000 per cm, and no gap is given where it ends well below the cells' lowest transitions. The index is at 633 nm, from ε∞ in a finite field, with that spectrum's dispersion.", "check_against_measurements": {"summary": "Against measurements on dense films and bulk glasses of oxides and oxynitrides, this method's mean error, and its root-mean-square error in a change, were: density 1% low and 5% (45 cases); Young's modulus 18% low and 21% (29 cases); index 1% high and 3% (34 cases); dielectric constant κ 3% low and 37% (76 cases); Tauc gap 13% low and 23% (31 cases, and 1 with no value). Over amorphous materials of all sorts, they were 1% high and 2% for 50 bond lengths, and 1% high and 13% for 53 coordination numbers. No formation energy or thermal conductivity was compared.", "properties": {"density": {"bar": "met", "least_change_taken_as_resolved": "12%"}, "Young's modulus": {"bar": "missed, with an error in a change of 21% (23% among films), against a bar of 11% and 64% for predicting no change", "least_change_taken_as_resolved": "26%"}, "refractive index": {"bar": "missed, with an error in a change of 4.1% among films, against a bar of 3.5% and 19% for predicting no change", "least_change_taken_as_resolved": "7%"}, "dielectric constant κ": {"bar": "missed, with an error in a change of 37% (45% among films), against a bar of 15% and 90% for predicting no change", "least_change_taken_as_resolved": "57%"}, "Tauc gap": {"bar": "missed, with an error in a change of 23%, against a bar of 9% and 39% for predicting no change", "least_change_taken_as_resolved": "26%"}, "mean bond length": {"bar": "missed, with an error in a change of 2.7% among films, against a bar of 2% and 22% for predicting no change", "least_change_taken_as_resolved": "4%"}, "mean coordination number": {"bar": "missed, with an error in a change of 13% (15% among films), against a bar of 10% and 69% for predicting no change", "least_change_taken_as_resolved": "17%"}}}, "known_limit": "In the comparison with measurements, five of nine films with much La or Zr had a calculated κ of 1.6 to 1.8 times the measured one, though two of LaLuO₃ had a third too little. So a rise in κ that comes from adding either may not be real.", "atoms_in_the_cell": {"La": 30, "O": 63, "Zr": 9}, "density_g_per_cm3": 6.04, "youngs_modulus_gpa": 70.989, "mean_coordination": 6.436, "mean_bond_length_angstrom": 2.396, "formation_energy_ev_per_atom": -3.687, "static_dielectric_constant": 24.786, "refractive_index": 2.087, "tauc_gap_ev": 5.036, "bulk_modulus_gpa": 78.671, "shear_modulus_gpa": 26.3, "electronic_dielectric_constant": 4.217, "hse06_gap_between_levels_at_gamma_ev": 5.012, "failures": [], "structure_from_the_learned_potential": {"cubic_cell_side_angstrom": 11.83, "positions_angstrom": {"La": [[10.465, 2.639, 7.786], [0.344, 6.926, 9.446], [10.182, 3.412, 4.458], [1.257, 3.825, 2.435], [4.148, 5.566, 8.89], [7.201, 8.71, 9.182], [3.442, 9.317, 9.371], [7.069, 3.024, 6.729], [7.832, 0.38, 9.326], [2.167, 2.65, 8.033], [5.097, 11.454, 6.544], [5.991, 6.717, 6.342], [3.595, 6.871, 3.723], [9.192, 10.968, 6.203], [8.234, 5.139, 9.408], [4.132, 1.218, 2.202], [6.603, 4.605, 3.124], [9.718, 6.578, 6.289], [1.677, 0.512, 4.61], [1.518, 9.01, 6.326], [9.863, 9.554, 11.691], [7.862, 8.008, 3.448], [1.652, 0.655, 11.193], [2.965, 6.189, 0.306], [10.234, 6.169, 1.155], [1.881, 9.593, 1.53], [5.569, 10.341, 0.178], [8.075, 2.578, 0.515], [7.743, 0.755, 3.491], [11.095, 0.696, 1.85]], "O": [[2.809, 0.616, 9.141], [4.014, 1.237, 11.687], [6.348, 2.024, 10.75], [5.173, 7.716, 8.272], [5.321, 8.251, 11.079], [0.43, 3.625, 6.374], [7.348, 10.657, 7.642], [5.02, 6.183, 1.842], [9.928, 9.321, 9.052], [5.438, 5.249, 11.075], [11.716, 10.822, 6.665], [7.762, 10.369, 10.854], [1.975, 7.149, 2.029], [2.862, 10.354, 11.419], [3.927, 11.326, 4.289], [0.663, 5.222, 11.667], [6.87, 10.778, 4.749], [9.701, 8.715, 5.042], [9.924, 11.285, 3.786], [9.923, 0.299, 8.26], [9.23, 4.257, 6.489], [1.771, 5.191, 8.426], [5.904, 2.948, 1.495], [1.886, 0.221, 1.963], [11.053, 7.675, 11.389], [2.32, 4.849, 4.406], [3.436, 10.086, 7.077], [1.058, 9.175, 8.689], [8.862, 0.648, 1.224], [0.331, 2.363, 9.552], [0.024, 1.989, 3.643], [11.395, 10.261, 1.624], [9.865, 8.249, 2.252], [3.475, 4.26, 6.833], [5.527, 8.249, 4.472], [10.631, 4.84, 9.194], [7.854, 6.142, 1.803], [0.198, 6.887, 6.79], [2.802, 2.389, 3.597], [8.46, 3.01, 2.907], [5.315, 11.02, 9.65], [2.639, 7.172, 10.104], [4.067, 9.303, 2.138], [5.041, 5.134, 4.721], [5.946, 11.555, 2.233], [0.972, 9.707, 4.024], [6.286, 4.871, 7.894], [3.937, 3.19, 9.701], [11.531, 11.179, 10.708], [3.122, 1.613, 6.119], [2.881, 7.044, 6.006], [5.694, 2.447, 4.619], [8.4, 2.751, 8.79], [7.925, 7.001, 10.873], [9.588, 4.172, 11.606], [6.751, 8.744, 1.57], [0.163, 2.438, 0.544], [8.762, 1.5, 5.642], [7.814, 6.156, 4.814], [5.829, 1.38, 7.951], [11.11, 4.942, 3.002], [8.126, 7.009, 7.786], [3.19, 3.835, 0.874]], "Zr": [[10.855, 9.542, 3.505], [4.82, 3.389, 11.614], [11.344, 10.594, 8.751], [5.252, 10.067, 3.528], [6.41, 7.005, 0.458], [3.85, 3.371, 5.059], [1.605, 5.418, 6.384], [11.455, 3.773, 10.864], [4.698, 1.11, 9.672]]}}, "structure_relaxed_by_dft": {"cubic_cell_side_angstrom": 11.813, "positions_angstrom": {"La": [[10.441, 2.671, 7.8], [0.35, 6.937, 9.446], [10.174, 3.406, 4.446], [1.268, 3.847, 2.44], [4.166, 5.55, 8.89], [7.187, 8.705, 9.161], [3.439, 9.304, 9.326], [7.039, 3.025, 6.708], [7.818, 0.385, 9.294], [2.165, 2.654, 8.043], [5.101, 11.423, 6.502], [5.956, 6.705, 6.33], [3.589, 6.872, 3.7], [9.191, 10.959, 6.189], [8.193, 5.142, 9.432], [4.1, 1.211, 2.204], [6.615, 4.611, 3.116], [9.701, 6.565, 6.311], [1.653, 0.485, 4.649], [1.509, 8.994, 6.3], [9.844, 9.578, 11.659], [7.853, 8.04, 3.487], [1.665, 0.651, 11.2], [2.963, 6.186, 0.299], [10.241, 6.194, 1.157], [1.834, 9.53, 1.502], [5.553, 10.34, 0.147], [8.07, 2.558, 0.496], [7.699, 0.753, 3.47], [11.079, 0.716, 1.843]], "O": [[2.797, 0.607, 9.133], [4.029, 1.204, 11.661], [6.339, 1.98, 10.73], [5.163, 7.719, 8.268], [5.303, 8.23, 11.08], [0.435, 3.611, 6.387], [7.344, 10.632, 7.602], [5.019, 6.149, 1.843], [9.935, 9.341, 8.999], [5.505, 5.216, 11.065], [11.792, 10.929, 6.637], [7.731, 10.369, 10.835], [1.917, 7.051, 2.029], [2.898, 10.308, 11.425], [3.933, 11.305, 4.258], [0.659, 5.242, 11.64], [6.917, 10.669, 4.666], [9.722, 8.717, 5.059], [9.905, 11.284, 3.775], [9.918, 0.326, 8.243], [9.194, 4.25, 6.461], [1.771, 5.171, 8.426], [5.907, 2.919, 1.503], [1.862, 0.212, 1.909], [11.098, 7.724, 11.394], [2.318, 4.835, 4.421], [3.42, 10.087, 7.025], [1.057, 9.173, 8.644], [8.862, 0.618, 1.143], [0.322, 2.37, 9.544], [0.024, 1.984, 3.657], [11.37, 10.268, 1.624], [9.844, 8.259, 2.253], [3.491, 4.25, 6.841], [5.521, 8.215, 4.485], [10.599, 4.877, 9.188], [7.85, 6.161, 1.819], [0.203, 6.869, 6.739], [2.794, 2.392, 3.593], [8.467, 2.975, 2.897], [5.304, 10.989, 9.592], [2.64, 7.171, 10.087], [3.949, 9.144, 2.257], [5.052, 5.09, 4.719], [5.898, 11.52, 2.21], [0.973, 9.694, 4.008], [6.274, 4.865, 7.895], [3.936, 3.185, 9.696], [11.525, 11.174, 10.683], [3.103, 1.603, 6.118], [2.894, 7.038, 6.015], [5.677, 2.392, 4.633], [8.392, 2.768, 8.828], [7.943, 7.041, 10.902], [9.572, 4.176, 11.602], [6.664, 8.76, 1.633], [0.164, 2.466, 0.548], [8.677, 1.473, 5.633], [7.797, 6.169, 4.813], [5.813, 1.379, 7.913], [11.079, 4.937, 2.993], [8.11, 7.002, 7.797], [3.189, 3.819, 0.852]], "Zr": [[10.838, 9.546, 3.499], [4.831, 3.366, 11.607], [11.357, 10.621, 8.724], [5.242, 10.009, 3.488], [6.407, 7.012, 0.485], [3.844, 3.341, 5.061], [1.622, 5.412, 6.384], [11.438, 3.787, 10.852], [4.685, 1.099, 9.636]]}}, "run_times": ["melt and quench on the learned potential PET-MAD-S 1.6 (with VASP's single points, to correct its pressure), 6 runs (97 to 102 atoms): 4,184 to 13,406 s each on 4 vCPUs (AMD EPYC, Intel Xeon).", "r²SCAN+rVV10 relaxation in VASP, 6 runs (97 to 102 atoms): 330 to 1,332 s each on 16 vCPUs (AMD EPYC, Intel Xeon).", "r²SCAN response to a field in VASP, 4 runs (97 to 102 atoms): 2,437 to 3,925 s each on 16 vCPUs (AMD EPYC, Intel Xeon).", "r²SCAN+rVV10 force constants in VASP, 4 runs (97 to 102 atoms): 724 to 4,516 s each on 16 vCPUs (AMD EPYC).", "r²SCAN+rVV10 elastic constants in VASP, 6 runs (97 to 102 atoms): 1,699 to 5,155 s each on 16 vCPUs (AMD EPYC).", "HSE06 levels in VASP, 4 runs (97 to 102 atoms): 202 to 811 s each on 16 vCPUs (AMD EPYC).", "r²SCAN optical spectrum in VASP, 4 runs (97 to 102 atoms): 666 to 2,130 s each on 16 vCPUs (AMD EPYC, Intel Xeon)."]}